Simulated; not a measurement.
{"formula": "GaAlS2", "space_group": "C2/c", "property": "orbital make-up of the electronic states", "method": {"name": "r²SCAN+rVV10, with Löwdin's projections of the states", "program": "our DFT code", "known_error": "In our tests on 61 crystals, our DFT code and VASP agreed within 0.05 eV on a centre and 1 point on a share nine times in ten, but another choice of orbitals often changes a share by 10 to 60% of itself, and typically moves a centre by 0.1 eV, or by 0.3 for an early metal's d and 0.7 for a metal's p."}, "notes": ["Our DFT code projects the states on free atoms' orbitals, made orthogonal by Löwdin's method, and our own script averages over energy, so counts and shares are approximate.", "A shell's centre is the mean energy of the middle 80% of its filled states, over all its element's atoms, and its marks are the means around their 10% and 90% points. Its count includes its share of the bonds, so a formally empty shell has one too.", "Energies are from the valence-band top, and states are counted down to −17 eV. A shell may have gaps between its marks, so its centre is a mean and needn't be a level. Weight in a distant band can pull a mark far out, and the centre too.", "The shares of the highest filled and the lowest empty state are means over any states that are degenerate with them. Those within 0.3 eV can differ, since a flatter band nearby can outweigh that state.", "The rest of the states lies in shells that aren't named, such as most elements' outer s, or in no orbital, as between the atoms.", "The remaining notes are on the crystal's structure and ground state.", "The gap in r²SCAN+rVV10 is typically 20 to 30% too narrow, by our tests."], "values": {"filled_shells": {"Ga 4s": {"electrons_per_atom": 1.9, "centre_eV": -3.37, "lower_mark_eV": -6.0, "upper_mark_eV": -0.6}, "Ga 4p": {"electrons_per_atom": 1.0, "centre_eV": null, "lower_mark_eV": null, "upper_mark_eV": -1.0}, "Al 3p": {"electrons_per_atom": 1.6, "centre_eV": null, "lower_mark_eV": null, "upper_mark_eV": -2.5}, "S 3p": {"electrons_per_atom": 4.7, "centre_eV": -3.03, "lower_mark_eV": -5.7, "upper_mark_eV": -1.2}}, "shares_within_0.3_eV_of_the_valence_band_top_percent": {"S 3p": 52, "Ga 4s": 35, "Ga 4p": 9, "Al 3p": 1, "the rest": 3}, "shares_within_0.3_eV_of_the_conduction_band_bottom_percent": {"Ga 4p": 55, "Al 3p": 18, "S 3p": 5, "Ga 4s": 1, "the rest": 21}, "shares_of_the_highest_filled_state_percent": {"S 3p": 57, "Ga 4s": 33, "Ga 4p": 7, "the rest": 3}, "shares_of_the_lowest_empty_state_percent": {"Ga 4p": 55, "Al 3p": 19, "S 3p": 3, "the rest": 22}}, "structure": {"cell": {"a": 10.19, "b": 10.143, "c": 14.58, "beta": 98.09}, "sites": [["Ga", "8f", 0.0732, 0.2166, 0.384], ["Ga", "8f", 0.2341, 0.111, 0.8806], ["Al", "8f", 0.1026, 0.1981, 0.6603], ["Al", "8f", 0.1423, 0.4471, 0.8409], ["S", "4e", 0, 0.4249, 0.25], ["S", "4e", 0, 0.9387, 0.25], ["S", "8f", 0.0519, 0.3083, 0.9354], ["S", "8f", 0.2275, 0.0894, 0.5691], ["S", "8f", 0.2457, 0.1838, 0.2458]], "relaxed_in": "r²SCAN+rVV10", "starting_structure": "a calculated one from the Alexandria database"}, "ground_state": {"method": "r²SCAN+rVV10", "program": "our DFT code", "energy_above_hull_meV_per_atom": 167, "magnetic_order": "none"}, "notes_on_the_results": {"notes": ["Part of Ga 4p lies far down, among the s bands, which pull its lower mark down to −13.1 eV, and can pull its centre too, which comes out at −4.05 eV, so neither is given as a value.", "Part of Al 3p lies far down, among the s bands, which pull its lower mark down to −13.2 eV, and can pull its centre too, which comes out at −7.03 eV, so neither is given as a value."]}, "run_times": {"this_property": ["Our DFT code, r²SCAN+rVV10 single point with density of states (32 atoms, 48 k-points, 256-point k-mesh for the density of states): 94 s on 16 vCPUs (AMD EPYC)."]}}